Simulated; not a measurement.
{"formula": "KCeI4", "space_group": "C2/m", "property": "band gap", "method": {"name": "HSE06, without phonons or spin–orbit coupling", "program": "dft", "known_error": "We have no test on such magnets, and in our tests on 44 magnetic insulators of 3d metals HSE06 missed the measured gap by 0.7 eV on average."}, "notes": ["Whether the gap is direct is judged in the zone of the magnetic cell, which is twice as large as the crystal's primitive cell and folds its bands.", "Spin–orbit coupling, which is left out, splits a partly filled f shell, and may change this gap markedly.", "The remaining notes are on the crystal's structure and ground state.", "r²SCAN leaves the 4f electron of trivalent Ce at the Fermi level, which can make an insulator a metal. A partly filled 4f shell has several states in r²SCAN, and a calculation can end in one that is up to 0.1 eV per atom above the lowest.", "r²SCAN+rVV10 can choose the wrong magnetic order, or give one to a crystal that really has none."], "caution": "The crystal's structure or ground state is in some doubt; see the notes after the results.", "values": {"band_gap_eV": 3.4, "gap_type": "indirect", "least_direct_gap_eV": 3.53, "band_gap_with_spin_orbit_eV": null}, "structure": {"cell": {"a": 13.994, "b": 4.705, "c": 8.622, "beta": 102.76}, "sites": [["K", "2a", 0, 0, 0], ["Ce", "2d", 0, 0.5, 0.5], ["I", "4i", 0.1283, 0, 0.3998], ["I", "4i", 0.3679, 0, 0.1614]], "relaxed_in": "r²SCAN+rVV10", "starting_structure": "a calculated one from the Alexandria database"}, "ground_state": {"method": "r²SCAN+rVV10", "program": "dft", "energy_above_hull_meV_per_atom": 65, "band_gap_eV": 1.08, "band_gap_with_spin_orbit_eV": 1.03, "magnetic_order": "antiferromagnetic", "kind_of_order_is_decided_in_this_method": false}, "notes_on_the_results": {"notes": ["HSE06 with spin–orbit coupling isn't set up here for magnets. The change that the coupling makes in r²SCAN+rVV10 would leave a gap of 3.34 eV, but what it does to this partly filled shell there needn't hold in HSE06.", "The remaining notes are on the crystal's structure and ground state.", "The magnetic order is undecided, since the states that were compared may fill their orbitals differently."]}, "run_times": {"this_property": ["HSE06 single point with band energies (12 atoms, 12 k-points, bands at 6 k-points, spin-polarised): 8.8 min on 16 vCPUs (Intel Xeon)."]}}